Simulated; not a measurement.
{"formula": "La3Rh4In2", "space_group": "C2/m", "property": "electric field gradients and quadrupole couplings", "method": {"name": "r²SCAN", "program": "dft", "known_error": "In our tests on 74 crystals, 83 quadrupole couplings of various elements lay typically 10% from the measured ones, and within 25% four times in five, though small ones can be far off."}, "notes": ["The gradients are for atoms at rest. Vzz is the tensor's principal value of largest size. A coupling is the size of eQVzz/h, for the isotope's tabulated quadrupole moment Q (Stone, IAEA, INDC(NDS)-0833, 2021). A site's number counts its element's sites in the structure's order.", "Spin–orbit coupling is left out, which can move the gradients at and beside In. In our tests it moved some heavy elements' by next to nothing, and Bi's in Bi₂Se₃ by over half."], "caution": "Some of these results are doubtful; see the notes after them.", "values": {"sites": {"La1": {"Vzz_1e21_V_per_m2": -12.3, "asymmetry": 0.39, "isotope": "139La", "quadrupole_coupling_size_MHz": 61.3, "highest_NQR_line_MHz": 12.9}, "La2": {"Vzz_1e21_V_per_m2": 5.82, "asymmetry": 0.52, "isotope": "139La", "quadrupole_coupling_size_MHz": 29.0, "highest_NQR_line_MHz": 6.04}, "Rh1": {"Vzz_1e21_V_per_m2": 9.91, "asymmetry": 0.69}, "Rh2": {"Vzz_1e21_V_per_m2": 9.1, "asymmetry": 0.29}, "In": {"Vzz_1e21_V_per_m2": 17.2, "asymmetry": 0.2, "Vzz_axis": "at 79° to its shortest bond (to Rh)", "isotope": "115In", "quadrupole_coupling_size_MHz": 321, "highest_NQR_line_MHz": 53.3}}}, "structure": {"cell": {"a": 10.322, "b": 4.512, "c": 8.826, "beta": 94.78}, "sites": [["La", "2a", 0, 0, 0], ["La", "4i", 0.3731, 0, 0.6178], ["Rh", "4i", 0.0884, 0, 0.6297], ["Rh", "4i", 0.2824, 0, 0.9082], ["In", "4i", 0.3222, 0, 0.2158]], "relaxed_in": "r²SCAN", "starting_structure": "a calculated one from the Open Quantum Materials Database"}, "ground_state": {"method": "r²SCAN", "program": "dft", "energy_above_hull_meV_per_atom": 61, "magnetic_order": "none"}, "notes_on_the_results": {"notes": ["By Löwdin's projections, In's p orbital along the axis of Vzz holds 0.66 electrons, and the two across it 0.76 each on average. These counts move charge from anions to cations, so they compare only between sites with like neighbours, and to about 0.03 electron. In our tests an imbalance of under 0.2 electron followed the gradient poorly.", "At La1, La2, Rh1 and Rh2, a coarser mesh of k-points may change the gradient by up to a quarter, or by 0.04 × 10²¹ V/m² where it is small."]}, "run_times": {"this_property": ["r²SCAN single point with electric field gradients, 2 runs (9 atoms): 24 s (980 k-points) and 35 s (2,160 k-points) on 16 vCPUs.", "r²SCAN single point (9 atoms, 450 k-points): 20 s on 16 vCPUs (Intel Xeon).", "Together these used 21 vCPU-minutes."]}}